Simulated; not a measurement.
{"formula": "InTaO4", "space_group": "C2/m", "property": "Seebeck coefficient against doping and temperature", "of": {"carriers": "holes"}, "method": {"name": "Boltzmann equation at a constant relaxation time, on r²SCAN's bands with spin–orbit coupling", "program": "The DFT code and BoltzTraP2 26.3.1", "known_error": "In our only tests with gaps over 1 eV in r²SCAN, on three oxides and TiCoSb, whose gaps reach 2.2 eV, it fell short of all 14 measured coefficients, typically by a third."}, "notes": ["BoltzTraP2 interpolated the bands from 203 k-points that symmetry leaves distinct, and misses further points near the edges by about 1 meV.", "Each mass is that of one parabolic band with as many holes and the same conductivity or Seebeck coefficient.", "The values without an axis are for grains of all orientations side by side. In so low a symmetry the axes are the conductivity's principal ones, which are found anew at each doping and temperature.", "While one sign of carrier conducts, the coefficient depends on how the relaxation time changes with energy, and not on its length. The second set of values has scattering in proportion to the density of states, which in doped crystals missed measurements by more, nearly always falling short, and sometimes had the wrong sign.", "Doping only moves the Fermi level in the static crystal's bands, which is crude at 10²¹ per cm³. Phonon drag and polarons are left out, and whether the crystal can be so doped or so heated isn't calculated.", "The remaining notes are on the crystal's structure and ground state.", "In a wide-gap oxide of Ti, V, Nb, Ta, Mo or W, the gap in r²SCAN is typically 0 to 15% below the measured edge of absorption, by our tests."], "caution": "Some of these results are doubtful; see the notes after them.", "structure": {"cell": {"a": 13.255, "b": 3.889, "c": 6.949, "beta": 107.44}, "sites": [["In", "4i", 0.1928, 0, 0.2952], ["Ta", "4i", 0.0994, 0, 0.7135], ["O", "4i", 0.0509, 0, 0.3726], ["O", "4i", 0.1311, 0, 0.9861], ["O", "4i", 0.2465, 0, 0.6477], ["O", "4i", 0.3739, 0, 0.3069]], "relaxed_in": "r²SCAN", "starting_structure": "a calculated one from the Alexandria database"}, "values": {"net_doping_per_cm3": [1e+18, 1e+19, 1e+20, 1e+21], "seebeck_coefficient_microvolt_per_K": {"300 K": [705, 506, 309, 121], "600 K": [785, 587, 389, 198], "900 K": [835, 636, 438, 245]}, "seebeck_coefficient_with_scattering_by_density_of_states_microvolt_per_K": {"300 K": [674, 476, 278, 86], "600 K": [746, 548, 350, 159], "900 K": [798, 600, 402, 210]}, "seebeck_coefficient_by_axis_microvolt_per_K": {"best conducting": {"300 K": [709, 511, 313, 128], "600 K": [796, 598, 400, 210], "900 K": [846, 647, 449, 255]}, "second": {"300 K": [688, 489, 291, 94], "600 K": [741, 542, 344, 145], "900 K": [778, 580, 382, 184]}, "third": {"300 K": [719, 521, 324, 132], "600 K": [780, 582, 384, 186], "900 K": [825, 626, 428, 233]}}, "conductivity_over_relaxation_time_1e18_per_ohm_m_s": {"300 K": [0.0078, 0.078, 0.78, 7.0], "600 K": [0.0062, 0.062, 0.61, 5.7], "900 K": [0.0052, 0.052, 0.52, 5.0]}, "conductivity_over_relaxation_time_by_axis_1e18_per_ohm_m_s": {"best conducting": {"300 K": [0.017, 0.17, 1.7, 15], "600 K": [0.014, 0.14, 1.4, 13], "900 K": [0.013, 0.13, 1.2, 12]}, "second": {"300 K": [0.0054, 0.054, 0.53, 4.3], "600 K": [0.0034, 0.034, 0.33, 2.8], "900 K": [0.0022, 0.022, 0.22, 1.9]}, "third": {"300 K": [0.0014, 0.014, 0.14, 1.4], "600 K": [0.0012, 0.012, 0.12, 1.1], "900 K": [0.00096, 0.0096, 0.096, 0.9]}}, "fermi_level_below_the_valence_band_top_eV": {"300 K": [-0.16, -0.1, -0.03, 0.05], "600 K": [-0.36, -0.24, -0.12, 0.01], "900 K": [-0.59, -0.41, -0.23, -0.04]}, "conductivity_mass_in_electron_masses": {"300 K": [3.6, 3.6, 3.6, 4.0], "600 K": [4.5, 4.6, 4.6, 5.0], "900 K": [5.4, 5.4, 5.4, 5.7]}, "seebeck_mass_in_electron_masses": {"300 K": [5.1, 5.1, 5.1, 4.6], "600 K": [4.8, 4.8, 4.8, 4.7], "900 K": [4.7, 4.7, 4.7, 4.7]}, "highest_power_factor_over_relaxation_time_1e10_W_per_m_K2_s": {"300 K": 11, "600 K": 22, "900 K": 30}, "doping_at_that_power_factor_per_cm3": {"300 K": 5e+20, "600 K": 1e+21, "900 K": 1e+21}, "seebeck_coefficient_at_that_power_factor_microvolt_per_K": {"300 K": 171, "600 K": 198, "900 K": 245}, "gap_of_these_bands_eV": 4.12}, "ground_state": {"method": "r²SCAN", "program": "dft", "energy_above_hull_meV_per_atom": 55, "magnetic_order": "none"}, "notes_on_the_results": {"notes": ["The bands have a gap of 4.12 eV, against a gap of 4.13 eV without spin–orbit coupling.", "Within 0.3 eV of their top, the valence bands have maxima at the zone-boundary point k = (0.5, 0.5, 0) (one valley), at the zone-boundary point k = (0.5, 0.5, 0) (one valley, 0.12 eV lower) and at the zone-boundary point k = (0.5, 0.5, 0) (2 valleys, 0.26 eV lower). Here k is in the reciprocal axes of the conventional cell. Valleys with a barrier of under 15 meV between them count as one.", "The highest power factor is sought among the dopings of 10¹⁷ to 10²¹ per cm³ that give the coefficient the carriers' own sign, and leave the Fermi level within 0.5 eV of the gap. At 600 and 900 K it is still rising at one of those limits.", "The remaining notes are on the crystal's structure and ground state.", "The crystal lies 55 meV per atom above another structure of this formula, a measured one (COD 4329321) in space group P2/c."]}, "run_times": {"this_property": ["r²SCAN+SOC single point with band energies, 3 runs (12 atoms, 72 k-points): from 13 s (bands at 5 k-points) to 35 s (bands at 166 k-points) on 16 vCPUs (Intel Xeon), summing to 79 s.", "BoltzTraP2, band interpolation and Boltzmann transport (12 atoms, 11 bands, 203 irreducible k-points): 9 s on 4 vCPUs (AMD EPYC).", "BoltzTraP2, band interpolation and search for valleys (12 atoms, 11 bands, 203 irreducible k-points): 5 s on 4 vCPUs (AMD EPYC).", "Together these used 22 vCPU-minutes."]}}